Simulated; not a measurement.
{"formula": "Ag2BeSiS4", "space_group": "I-4", "property": "orbital make-up of the electronic states", "method": {"name": "r²SCAN, with Löwdin's projections of the states", "program": "our DFT code", "known_error": "In our tests on 61 crystals, our DFT code and VASP agreed within 0.05 eV on a centre and 1 point on a share nine times in ten, but another choice of orbitals often changes a share by 10 to 60% of itself, and typically moves a centre by 0.1 eV, or by 0.3 for an early metal's d and 0.7 for a metal's p."}, "notes": ["Our DFT code projects the states on free atoms' orbitals, made orthogonal by Löwdin's method, and our own script averages over energy, so counts and shares are approximate.", "A shell's centre is the mean energy of the middle 80% of its filled states, over all its element's atoms, and its marks are the means around their 10% and 90% points. Its count includes its share of the bonds, so a formally empty shell has one too.", "Energies are from the valence-band top, and states are counted down to −12 eV, or −17 for Si 3p and S 3p. A shell may have gaps between its marks, so its centre is a mean and needn't be a level. Weight in a distant band can pull a mark far out, and the centre too.", "The shares of the highest filled and the lowest empty state are means over any states that are degenerate with them. Those within 0.3 eV can differ, since a flatter band nearby can outweigh that state.", "The remaining notes are on the crystal's structure and ground state.", "r²SCAN puts Cu's and Ag's filled d levels too high, so such a compound's gap is typically 0.6 to 1.1 eV too narrow, and can close."], "caution": "Some of these results are doubtful; see the notes after them.", "structure": {"cell": {"a": 5.63, "c": 9.645}, "sites": [["Ag", "2a", 0, 0, 0], ["Ag", "2c", 0, 0.5, 0.25], ["Be", "2b", 0, 0, 0.5], ["Si", "2d", 0, 0.5, 0.75], ["S", "8g", 0.1858, 0.25, 0.6232]], "relaxed_in": "r²SCAN", "starting_structure": "a calculated one from the Alexandria database"}, "values": {"filled_shells": {"Ag 4d": {"electrons_per_atom": 9.9, "centre_eV": -2.85, "lower_mark_eV": -4.2, "upper_mark_eV": -1.1}, "Si 3p": {"electrons_per_atom": 2.2, "centre_eV": null, "lower_mark_eV": null, "upper_mark_eV": -2.5}, "S 3p": {"electrons_per_atom": 4.7, "centre_eV": -3.22, "lower_mark_eV": -6.0, "upper_mark_eV": -0.6}}, "shares_within_0.3_eV_of_the_valence_band_top_percent": {"S 3p": 64, "Ag 4d": 30, "Si 3p": 1, "the rest": 4}, "shares_within_0.3_eV_of_the_conduction_band_bottom_percent": {"S 3p": 8, "Si 3p": 7, "Ag 4d": 1, "the rest": 83}, "shares_of_the_highest_filled_state_percent": {"S 3p": 68, "Ag 4d": 29, "the rest": 3}, "shares_of_the_lowest_empty_state_percent": {"S 3p": 5, "Ag 4d": 1, "the rest": 95}}, "ground_state": {"method": "r²SCAN", "program": "our DFT code", "energy_above_hull_meV_per_atom": 0, "magnetic_order": "none"}, "notes_on_the_results": {"notes": ["Part of Si 3p lies far down, among the s bands, which pull its lower mark down to −13.3 eV, and can pull its centre too, which comes out at −7.05 eV, so neither is given as a value.", "The rest of the states lies in shells that aren't named, such as most elements' outer s, or in no orbital, as between the atoms. At the conduction-band bottom it is so large that the named shells are a poor description. Most metals' empty p shells aren't projected on, so their neighbours' counts and shares take in part of that weight."]}, "run_times": {"this_property": ["Our DFT code, r²SCAN single point with density of states (8 atoms, 5×5×5 k-mesh, 12×12×12 k-mesh for the density of states): 19 s on 16 vCPUs (AMD EPYC)."]}}